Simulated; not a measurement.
{"formula": "CdBeTe2", "space_group": "I-42d", "property": "Seebeck coefficient against doping and temperature", "of": {"carriers": "holes"}, "method": {"name": "Boltzmann equation at a constant relaxation time, on HSE06's bands with spin–orbit coupling, as our own script fitted them to its levels and r²SCAN's", "program": "The DFT code and BoltzTraP2 26.3.1"}, "notes": ["BoltzTraP2 interpolated the bands from 188 k-points that symmetry leaves distinct, and misses further points near the edges by about 2 meV.", "Each mass is that of one parabolic band with as many holes and the same conductivity or Seebeck coefficient.", "The values without an axis are for grains of all orientations side by side.", "While one sign of carrier conducts, the coefficient depends on how the relaxation time changes with energy, and not on its length. The second set of values has scattering in proportion to the density of states, which in doped crystals missed measurements by more, nearly always falling short, and sometimes had the wrong sign.", "The highest power factor is sought among the dopings of 10¹⁷ to 10²¹ per cm³ that give the coefficient the carriers' own sign, and leave the Fermi level within 0.5 eV of the gap.", "Doping only moves the Fermi level in the static crystal's bands, which is crude at 10²¹ per cm³. Phonon drag and polarons are left out, and whether the crystal can be so doped or so heated isn't calculated.", "The remaining notes are on the crystal's structure and ground state.", "The gap in r²SCAN+rVV10 is typically 20 to 30% too narrow, by our tests.", "With spin–orbit coupling a gap in r²SCAN+rVV10 is usually too narrow, so it needn't be nearer the real one than the gap without."], "caution": "Some of these results are doubtful; see the notes after them.", "structure": {"cell": {"a": 6.141, "c": 11.774}, "sites": [["Cd", "4a", 0, 0, 0], ["Be", "4b", 0, 0, 0.5], ["Te", "8d", 0.3002, 0.25, 0.125]], "relaxed_in": "r²SCAN+rVV10", "starting_structure": "a calculated one from the Alexandria database"}, "values": {"net_doping_per_cm3": [1e+18, 1e+19, 1e+20, 1e+21], "seebeck_coefficient_microvolt_per_K": {"300 K": [450, 260, 102, 30], "600 K": [553, 356, 175, 60], "900 K": [614, 416, 228, 87]}, "seebeck_coefficient_with_scattering_by_density_of_states_microvolt_per_K": {"300 K": [359, 184, 61, 7], "600 K": [478, 284, 116, 17], "900 K": [539, 343, 159, 30]}, "seebeck_coefficient_by_axis_microvolt_per_K": {"a": {"300 K": [455, 264, 102, 30], "600 K": [554, 357, 175, 60], "900 K": [614, 417, 228, 87]}, "c": {"300 K": [441, 254, 102, 31], "600 K": [551, 355, 175, 61], "900 K": [613, 416, 228, 89]}}, "conductivity_over_relaxation_time_1e18_per_ohm_m_s": {"300 K": [0.058, 0.57, 5.5, 42], "600 K": [0.054, 0.54, 5.2, 41], "900 K": [0.051, 0.5, 4.9, 39]}, "conductivity_over_relaxation_time_by_axis_1e18_per_ohm_m_s": {"a": {"300 K": [0.056, 0.57, 5.6, 42], "600 K": [0.054, 0.54, 5.2, 41], "900 K": [0.051, 0.5, 4.9, 39]}, "c": {"300 K": [0.061, 0.59, 5.5, 42], "600 K": [0.055, 0.55, 5.2, 41], "900 K": [0.051, 0.51, 4.9, 39]}}, "fermi_level_below_the_valence_band_top_eV": {"300 K": [-0.06, 0.01, 0.11, 0.39], "600 K": [-0.19, -0.07, 0.08, 0.38], "900 K": [-0.34, -0.16, 0.04, 0.36]}, "conductivity_mass_in_electron_masses": {"300 K": [0.49, 0.49, 0.51, 0.68], "600 K": [0.52, 0.52, 0.54, 0.69], "900 K": [0.56, 0.56, 0.58, 0.72]}, "seebeck_mass_in_electron_masses": {"300 K": [0.71, 0.74, 0.79, 1.0], "600 K": [0.79, 0.8, 0.83, 1.0], "900 K": [0.85, 0.85, 0.87, 1.0]}, "highest_power_factor_over_relaxation_time_1e10_W_per_m_K2_s": {"300 K": 5.9, "600 K": 17, "900 K": 32}, "doping_at_that_power_factor_per_cm3": {"300 K": 7e+19, "600 K": 2e+20, "900 K": 5e+20}, "seebeck_coefficient_at_that_power_factor_microvolt_per_K": {"300 K": 126, "600 K": 123, "900 K": 125}, "gap_of_these_bands_eV": 2.45}, "ground_state": {"method": "r²SCAN+rVV10", "program": "dft", "energy_above_hull_meV_per_atom": 18, "magnetic_order": "none"}, "notes_on_the_results": {"notes": ["The bands are r²SCAN's, corrected by a fit to HSE06's own levels at 41 k-points. Near the edges the fit misses a point that is left out of it by about 8 meV, on average.", "The bands have a gap of 2.45 eV, against a gap of 2.08 eV in r²SCAN with spin–orbit coupling.", "Within 0.3 eV of their top, the valence bands have maxima at Γ (one valley) and at Γ (one valley, 0.03 eV lower)."], "on_the_method": {"known_error": "In our only tests with gaps over 1 eV in r²SCAN, on three oxides and TiCoSb, whose gaps reach 2.2 eV, it fell short of all 14 measured coefficients, typically by a third."}}, "run_times": {"this_property": ["r²SCAN single point, 2 runs (8 atoms): 7 s (75 k-points) and 13 s (200 k-points) on 4 vCPUs (AMD EPYC).", "r²SCAN single point with band energies, 3 runs (8 atoms, 75 k-points): from 10 s (bands at 9 k-points) to 19 s (bands at 49 k-points) on 4 vCPUs (AMD EPYC), summing to 39 s.", "r²SCAN+SOC single point with band energies, 3 runs (8 atoms, 75 k-points): from 18 s (bands at 27 k-points) to 42 s (bands at 95 k-points) on 16 vCPUs (AMD EPYC), summing to 1.7 min.", "r²SCAN+SOC single point with band energies, 3 runs (8 atoms, 75 k-points): from 28 s (bands at 5 k-points) to 29 s (bands at 7 k-points) on 4 vCPUs (AMD EPYC), summing to 86 s.", "Gaussian-process model of a hybrid's correction to the bands, 3 runs: 2 s each on 4 vCPUs (AMD EPYC), summing to 6 s.", "HSE06+SOC single point with band energies, 2 runs (8 atoms, 16 k-points, light settings): 3.1 min (bands at 16 k-points) and 3.5 min (bands at 20 k-points) on 16 vCPUs (AMD EPYC).", "BoltzTraP2, band interpolation and Boltzmann transport (8 atoms, 18 bands, 188 irreducible k-points): 18 s on 4 vCPUs (AMD EPYC).", "BoltzTraP2, band interpolation and search for valleys (8 atoms, 18 bands, 188 irreducible k-points): 13 s on 4 vCPUs (AMD EPYC).", "Together these used 2.4 vCPU-hours."]}}